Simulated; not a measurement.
{"formula": "Cs2US2Cl2", "space_group": "I4/mmm", "property": "magnetic ground state among collinear orders", "method": {"name": "r²SCAN+rVV10", "program": "dft", "known_error": "On compounds of Ce, Yb and the actinides in our tests, it told rightly whether a magnet has a net moment or is an antiferromagnet in 29 of 41, and gave moments to 30 of 43 that have no magnetic order. Its competing phases and elements may have used any of our builds. Put on one zero, their energies agreed within 0.13 meV per atom in nine of ten, but about one magnetic run in fifty ended in another state."}, "notes": ["The moments are spins alone, and a site's is that within a sphere whose radius is about 0.4 of its atom's shortest bond.", "A partly filled 5f shell has several states in r²SCAN, and a calculation can end in one that is up to 0.1 eV per atom above the lowest, with another gap and another ranking of the magnetic orders.", "The moments on uranium are the spins alone, without the orbital moment, which opposes the spin and is usually as large or larger. The real moments on uranium, and their order, may be quite different, or they may vanish.", "r²SCAN puts the filled 5f levels of uranium too high and the empty ones too low, so the real gap may be much wider than r²SCAN's."], "caution": "Some of these results are doubtful; see the notes after them.", "values": {"magnetic_order": "antiferromagnetic", "kind_of_order_is_decided_in_this_method": true, "net_moment_μB_per_formula_unit": 0.0, "site_moments_μB": {"U": [1.93, -1.93]}, "list_of_orders": [{"order": "the ground state's order (spins opposed in all of the U–U pairs at 5.29 Å and half at 9.48 Å)", "energy_meV_per_magnetic_atom": -5.3}, {"order": "spins opposed in half of the U–U pairs at 5.29 Å and half at 9.48 Å", "energy_meV_per_magnetic_atom": -1.8}, {"order": "spins opposed in none of the U–U pairs at 5.29 Å and all at 9.48 Å", "energy_meV_per_magnetic_atom": 0.0}, {"order": "parallel spins", "energy_meV_per_magnetic_atom": 0}]}, "structure": {"cell": {"a": 5.291, "c": 17.426}, "sites": [["Cs", "4e", 0, 0, 0.358], ["U", "2a", 0, 0, 0], ["S", "4c", 0, 0.5, 0], ["Cl", "4e", 0, 0, 0.1588]], "relaxed_in": "r²SCAN+rVV10", "starting_structure": "a calculated one from the Alexandria database"}, "ground_state": {"method": "r²SCAN+rVV10", "program": "dft", "energy_above_hull_meV_per_atom": null}, "notes_on_the_results": {"notes": ["By their coarse meshes of k-points, the list's energies can be several meV off.", "Spins are opposed in all of the U–U pairs at 5.29 Å and in none at 7.48 Å. The spins form alternating (110) layers, 3.7 Å apart. The pairs that S bridges at over 140° are U–S–U at 5.29 Å (180°), all opposed.", "This is the lowest state found from five collinear starts. The list's distances and energies, per U, are from rougher runs with fewer k-points, on the structure relaxed from parallel spins. With the full k-points, and relaxed only where that promised a gain, this state lies 5.3 meV per U below parallel spins. Relaxing this order promised next to no gain, so its structure is the one to which the parallel start relaxed. The list leaves out the state without moments, which lies at +1315.", "The f electrons can settle in several states here, and a plain start needn't reach the lowest. So after a first relaxation and search of the magnetic orders, the DFT code searched for it, on coarse settings and with no symmetry imposed. The r²SCAN+rVV10 structure and order were then found again, starting from that search's orbitals, which may have less symmetry than the structure that is given. A lower state may still exist, as in a larger cell. The starts and orders that this record tells of are the second search's. Each search of the orbitals was also tried with a negligible U, of 10⁻⁶ eV, which can change where it ends. The crystal isn't compared with competing phases, since their orbitals weren't searched in that way. The ground state wasn't run with spin–orbit coupling, since such a run can't be started from chosen orbitals here."]}}